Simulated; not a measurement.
{"formula": "Sm3OsO7", "space_group": "Cmcm", "property": "effective masses", "method": {"name": "r²SCAN without spin–orbit coupling or phonons, as the bare bands' conductivity masses, averaged over each edge's carriers at 300 K", "program": "Our DFT code and BoltzTraP2 26.3.1", "known_error": "We have no test on magnets or on bands as narrow as its holes', whose masses depend strongly on the functional, and whose real carriers often hop as small polarons."}, "notes": ["A carrier's mass is the harmonic mean over directions.", "The distance to the next band is the least at one k-point, among the states within 0.1 eV of the edge.", "The masses are averaged over magnetic domains.", "Spin–orbit coupling on its heavy atoms can change the masses markedly.", "Real 4f levels, which are left out, can lie within the gap, and then take the place of a band edge.", "The moments are held in their order, which a real crystal may have lost at 300 K. Another order, even of nearly the same energy, can halve or double a heavy mass.", "The remaining notes are on the crystal's structure and ground state.", "Sm is calculated as trivalent, with its 4f electrons held in the core, so their moment and levels are left out. Its PAW file is pslibrary's, regenerated with an added f projector that was set by agreement with VASP.", "Sm's empty 4f level may really lie below the conduction band, and narrow the gap.", "With spin–orbit coupling a gap in r²SCAN is usually too narrow, so it needn't be nearer the real one than the gap without.", "The ground state's values with spin–orbit coupling are our DFT code's without it, plus the changes that VASP finds in r²SCAN, since our DFT code can't add it with our PAW files that hold 4f electrons in the core.", "The magnetic orders were compared without spin–orbit coupling, which is strong on Os, and can change which is lowest.", "r²SCAN can choose the wrong magnetic order, or give one to a crystal that really has none."], "caution": "Some of these results are doubtful; see the notes after them.", "values": {"electron_mass_mₑ": 1.5, "electron_masses_by_direction_mₑ": {"along c": 0.59, "along a": 5.3, "along b": 10}, "electron_density_of_states_mass_mₑ": 3.6, "effective_density_of_conduction_states_at_300_K_per_cm3": 1.7e+20, "distance_to_the_next_conduction_band_of_its_spin_eV": 0.0, "hole_mass_mₑ": 12, "hole_masses_by_direction_mₑ": {"along b": 6.6, "along a": 14, "along c": 49}, "hole_density_of_states_mass_mₑ": 15, "effective_density_of_valence_states_at_300_K_per_cm3": 1.4e+21, "distance_to_the_next_valence_band_of_its_spin_eV": 0.0}, "structure": {"cell": {"a": 10.755, "b": 7.398, "c": 7.473}, "sites": [["Sm", "4a", 0, 0, 0], ["Sm", "8g", 0.2252, 0.3, 0.25], ["Os", "4b", 0, 0.5, 0], ["O", "4c", 0, 0.424, 0.25], ["O", "8g", 0.1321, 0.0251, 0.25], ["O", "16h", 0.126, 0.3114, 0.5367]], "relaxed_in": "r²SCAN", "starting_structure": "a measured one from the Crystallography Open Database"}, "ground_state": {"method": "r²SCAN", "program": "our DFT code", "energy_above_hull_meV_per_atom": 5, "magnetic_order_without_4f_moments": "antiferromagnetic"}, "notes_on_the_results": {"notes": ["Two bands of one spin meet at the valence top.", "The gap of these bands, 1.28 eV, is well under HSE06's, 2.50, so their edges may be other states than the real ones, or have other shapes.", "The magnetic cell is twice as large as the crystal's primitive cell. That folds the bands, so the next band can be the same one, brought from another wavevector.", "The remaining notes are on the crystal's structure and ground state.", "The crystal lies 5 meV per atom above another structure of this formula, in space group Pna2_1.", "The ground state's band edges weren't searched for again with spin–orbit coupling, so its gap with that may be too wide.", "Without a U, the gap in r²SCAN of a compound with moments on an open d shell can be several times too narrow."]}, "run_times": {"this_property": ["Our DFT code, r²SCAN single point with band energies, 7 runs (44 atoms, 75 k-points, spin-polarised): from 61 s (bands at 38 k-points) to 3.6 min (bands at 253 k-points) on 16 vCPUs (AMD EPYC), summing to 18 min.", "BoltzTraP2, band interpolation and Boltzmann transport (44 atoms, 24 bands, 514 irreducible k-points): 7 s on 4 vCPUs (Intel Xeon).", "Together these used 4.7 vCPU-hours."]}}